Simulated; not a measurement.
{"formula": "CaCu2SnS4", "space_group": "I-42m", "property": "Pockels effect", "method": {"name": "r²SCAN perturbation theory for χ⁽²⁾, the Raman tensors, the Born charges and the vibrations at Γ, in a clamped cell at 0 K and at low optical frequency", "program": "The DFT code, with our own scripts for combining those by Veithen, Gonze and Ghosez's formula", "known_error": "In our tests on three crystals whose gaps in r²SCAN are under 1.5 eV, CdSe's r was 0.9 times the measured one, GaAs's 1.4 times, and CuCl's had the wrong sign."}, "notes": ["r is in Voigt's notation, with x, y and z along a, b and c. Symmetry gives the entries that aren't listed, and all change sign in the inverted crystal.", "Each largest value is over all polarisations of the light and directions of the field. The field's sense, which isn't given, is the one that makes r positive, and its parts' signs follow that.", "A field E changes the refractive index n by −n³rE/2.", "Copper's filled 3d levels lie too high in r²SCAN, which often makes the gap far too narrow, so the electrons' response may be several times too large.", "The values leave out spin–orbit coupling.", "The remaining notes are on the crystal's structure and ground state.", "r²SCAN puts Cu's and Ag's filled d levels too high, so such a compound's gap is typically 0.6 to 1.1 eV too narrow, and can close."], "structure": {"cell": {"a": 5.885, "c": 10.251}, "sites": [["Ca", "2a", 0, 0, 0], ["Cu", "4d", 0, 0.5, 0.25], ["Sn", "2b", 0, 0, 0.5], ["S", "8i", 0.2279, 0.2279, 0.3539]], "relaxed_in": "r²SCAN", "starting_structure": "a calculated one from the Alexandria database"}, "values": {"largest_r_pm_per_V": 4.99, "largest_n3r_pm_per_V": 95.2, "largest_n3r_over_the_permittivity_along_the_field_pm_per_V": 9.71, "of_the_largest_r": {"light_polarised": "at θ = 46° from z and φ = 45° from x", "field": "at θ = 79° from z and φ = 45° from x", "electrons_part_pm_per_V": 2.3, "ions_part_pm_per_V": 2.69, "clamped_permittivity_along_the_field": 9.8, "vibrations_that_give_most": [{"frequency_cm-1": 220, "part_pm_per_V": 3.3, "kinetic_energy": "75% on S and 21% on Cu"}, {"frequency_cm-1": 348, "part_pm_per_V": -0.82, "kinetic_energy": "83% on S and 16% on Sn"}]}, "r_pm_per_V": {"r41": 4.89, "r63": 1.88}, "electrons_parts_pm_per_V": {"r41": 2.12, "r63": 2.23}, "ions_parts_pm_per_V": {"r41": 2.78, "r63": -0.35}, "refractive_indices_for_light_polarised": {"across c": 2.639, "along c": 2.707}}, "ground_state": {"method": "r²SCAN", "program": "dft", "energy_above_hull_meV_per_atom": 93, "magnetic_order": "none"}, "notes_on_the_results": {"notes": ["The electrons' response keeps r²SCAN's own gap, which is about 1.0 eV on its k-mesh, though a mesh can miss the band edges. The cell is clamped, as above its acoustic resonances, so the part that a piezoelectric strain adds is left out.", "The product n³r is largest for about the same light and field as r.", "The ratio of n³r to the clamped permittivity along the field is largest for about the same light and field as r."]}, "run_times": {"this_property": ["r²SCAN DFPT Raman tensors and χ⁽²⁾ with their ground state (8 atoms, 4×4×4 k-mesh, 8×8×8 k-mesh for the density and further k-points of its own for the field's response): 78 s on 16 vCPUs (AMD EPYC).", "r²SCAN DFPT Γ-point phonons, permittivity and Born charges with their ground state (8 atoms, 147 k-points, 7×7×7 k-mesh for the density and further k-points of its own for the field's response): 79 s on 16 vCPUs (Intel Xeon).", "Together these used 42 vCPU-minutes."]}}